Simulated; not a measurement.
{"material": "amorphous SiO₂/largely crystalline HfO₂ with an oxide layer of 75% Sm and 25% P", "family": "dipole layers between amorphous silica and largely crystalline hafnia", "design": {"dopant": "Sm", "codopant": "P", "share": 25}, "added_cations_1e14_per_cm2": {"P": 1.81, "Sm": 5.44}, "method": "Learned potentials made this structure. NEP89 quenched the two films, and PET-MAD relaxed them, and then, with every mass set to 25 u, melted the middle of the stack at 5000 K, held it at 3200 K for 4.5 ps, cooled it to 1400 K in 9 ps and then to 100 K, and relaxed it. r²SCAN in our DFT code at 500 eV (PAW, Γ point, dipole correction) then relaxed it for up to 12 steps, towards 0.12 eV/Å. Atoms tagged 0 stayed where the potentials put them, and those tagged 2 moved as one body. The undoped stacks' and crystalline oxides' values were calculated beforehand in our DFT code, with the same PAW files. A threshold shift is the vacuum step of a blank, which is the same stack with a layer of HfO₂, less this stack's. The learned potential is poor for open 4f shells, so it melted Y in place of Sm, and only the DFT relaxation tells the two apart. There Sm is trivalent, with its 4f electrons held in the core, so their levels are left out of the gap. In trials with P alone, no chain of bonds joined the silica to the hafnia in 3 of 16 cells. The shift of such a cell is that of two separate faces with the oxide between them, and not of a bonded gate stack.", "check_against_measurements": "This method missed its check: for six elements, differences between mean shifts were 0.32 V off, where 0.25 was allowed and predicting no change gives 0.44. That supports a large change's direction, and not its size. The other quantities are unchecked. No measured shift was compared for P. No measured shift was compared for Sm.", "limits": "There is no silicon channel, gate metal or fixed charge, and the layer was put at the interface by hand. The potentials have no explicit long-range electrostatics. PET-MAD's energies favour large dipoles more than r²SCAN's do, so it probably exaggerates differences between layers. The slab's free faces can set its gap. The melt's height is fixed by an assumed volume for each oxide, which the added thickness mostly repeats.", "note": "This is one small glass. Its step scatters from glass to glass by 0.6 to 1.2 V, depending on the layer, so only the mean of many is a prediction. A state's shares are as our DFT code divides it among the atoms, and another division would give other shares.", "caution": "Some of these results are doubtful; see the notes after them.", "zero_of_the_shifts": "The blank only adds HfO₂ to HfO₂, which should shift nothing, yet its vacuum step lies 0.26 ± 0.05 V from that of the stack with no layer, for an unknown cause. So the zero of these shifts is unsure by about that much, and those from the blank were mostly more negative than the measured ones.", "threshold_shift_of_all_cells_V": {"mean": -0.531, "standard_error": 0.08, "cells": 126, "mean_from_the_stack_with_no_layer": -0.278}, "r2SCAN": {"vacuum_step_hafnia_less_silica_eV": -0.834, "slab_gap_eV": 4.159, "highest_filled_state_shares": {"O": 0.96, "Si": 0.0, "Hf": 0.04, "Sm": 0.0, "P": 0.0}, "lowest_empty_state_shares": {"O": 0.41, "Si": 0.0, "Hf": 0.56, "Sm": 0.03, "P": 0.0}, "threshold_shift_V": -0.789, "largest_force_left_eV_per_angstrom": 0.085, "dopants": {"P": {"effective_coordination_number": 3.94, "oxygen_bond_angstrom": 1.53, "share_of_its_oxygens_on_Si": 0.38, "share_of_its_oxygens_on_Hf": 0.25}, "Sm": {"effective_coordination_number": 6.04, "oxygen_bond_angstrom": 2.37, "share_of_its_oxygens_on_Si": 0.29, "share_of_its_oxygens_on_Hf": 0.71}}, "Si_O_Si_bridges": 42, "oxygens_on_one_Si": 12, "O_O_bonds": 0}, "structure_from_the_learned_potentials": {"cell_angstrom": [10.5, 10.5, 30.0], "elements": "O Si O Si O O O Si Si Si Si O O O O O O O Si O O O O O O O O Si Si O O O Si Si Si Si O O O O O Si O Si Si O O Si O O O Si Si Si O O Si O O O O O O O O O O Si Si O O Si O O O O Hf O Hf O Hf O O O O O O O Hf O O O O Hf O Hf Hf Hf Hf Hf O O O O O O O O Hf Hf O O O O O O O O Hf Hf O O Hf O Hf O O Hf O Hf O Hf O O Hf O Hf O Hf Hf O Hf O O Sm O O P O O O Sm Sm Sm P O O O O O Sm O O O O Sm", "tags": "1110001101110111100011001101110100101100111100011110000000010000010000011221121111111212211212212211222212111121112221121222222221121121221211221111111111111111111111", "positions_angstrom": [[6.611, 4.783, 13.565], [2.321, 1.089, 15.088], [6.166, 2.504, 9.962], [8.991, 2.382, 6.595], [5.299, 9.043, 7.494], [9.316, 6.219, 5.509], [1.04, 3.864, 16.322], [8.83, 1.351, 12.042], [4.609, 7.704, 8.077], [10.429, 5.665, 13.354], [5.06, 2.345, 11.153], [2.002, 0.211, 10.795], [9.418, 9.768, 7.857], [8.502, 2.696, 12.861], [6.95, 5.603, 9.915], [5.327, 1.223, 12.248], [4.294, 5.17, 9.79], [3.86, 3.095, 8.383], [1.38, 1.75, 6.954], [6.755, 5.609, 5.502], [3.231, 2.45, 14.95], [4.954, 7.607, 9.669], [10.026, 8.776, 5.508], [5.055, 3.831, 6.243], [5.428, 6.243, 11.886], [8.422, 1.34, 10.46], [8.08, 2.36, 7.949], [7.658, 0.124, 14.413], [0.666, 5.237, 10.628], [1.296, 6.742, 10.851], [10.437, 7.407, 7.707], [9.129, 0.474, 17.678], [5.292, 5.45, 6.175], [2.692, 6.386, 6.526], [2.776, 1.07, 9.678], [8.342, 5.941, 9.135], [8.097, 0.12, 12.862], [9.705, 5.423, 9.88], [0.071, 2.704, 6.868], [8.96, 0.892, 5.891], [1.789, 4.341, 9.868], [1.231, 0.14, 12.209], [9.301, 5.13, 14.424], [0.328, 7.89, 11.508], [9.948, 10.167, 6.359], [8.339, 5.241, 7.694], [8.464, 3.611, 5.676], [7.372, 1.643, 9.259], [9.915, 7.038, 12.579], [0.978, 9.052, 12.416], [2.052, 0.661, 13.521], [4.161, 2.634, 6.861], [5.199, 0.071, 8.009], [8.218, 5.172, 6.075], [0.951, 0.298, 6.356], [2.693, 2.35, 6.189], [10.4, 7.28, 6.076], [2.547, 5.174, 7.619], [3.906, 0.121, 8.988], [10.183, 8.638, 10.2], [8.208, 7.57, 8.976], [5.4, 6.366, 7.542], [3.919, 6.022, 5.492], [6.625, 0.3, 8.717], [1.715, 1.569, 8.518], [3.539, 2.185, 10.601], [4.995, 1.237, 6.883], [9.597, 8.398, 8.707], [3.162, 4.442, 8.947], [3.12, 7.67, 7.42], [1.366, 6.71, 5.675], [5.468, 6.171, 10.248], [4.533, 5.219, 18.213], [1.861, 9.723, 24.504], [1.862, 6.225, 24.508], [6.596, 3.908, 16.209], [4.839, 4.53, 20.184], [1.859, 2.722, 24.504], [3.057, 6.827, 18.443], [0.496, 6.198, 20.944], [10.337, 8.026, 20.323], [8.533, 5.594, 17.504], [0.879, 1.091, 18.856], [6.817, 4.259, 19.072], [3.424, 0.31, 19.494], [4.266, 4.475, 22.494], [5.587, 6.843, 16.021], [9.516, 4.48, 22.493], [3.012, 7.973, 24.08], [8.702, 9.262, 19.958], [7.468, 1.208, 19.87], [9.519, 7.972, 22.495], [3.042, 5.686, 20.175], [3.008, 0.973, 24.077], [6.787, 0.975, 22.691], [1.44, 4.475, 20.4], [0.426, 9.723, 22.975], [5.677, 6.224, 22.979], [6.342, 5.63, 17.283], [6.964, 7.875, 20.274], [9.512, 0.979, 22.492], [1.541, 4.475, 22.69], [9.552, 9.727, 24.443], [9.55, 2.727, 24.444], [7.044, 1.606, 14.868], [9.554, 6.224, 24.45], [3.779, 8.532, 17.832], [5.875, 9.557, 20.796], [9.336, 0.772, 19.992], [8.756, 4.826, 19.292], [6.791, 4.476, 22.688], [1.351, 7.96, 18.982], [8.648, 6.683, 20.106], [6.331, 7.452, 18.515], [4.262, 0.974, 22.494], [7.113, 6.224, 24.507], [4.303, 9.726, 24.452], [0.462, 2.644, 20.91], [2.063, 1.271, 20.506], [8.258, 0.975, 24.076], [5.806, 6.21, 20.865], [4.303, 6.222, 24.448], [8.262, 7.974, 24.078], [1.546, 7.974, 22.688], [3.008, 4.472, 24.078], [7.11, 2.726, 24.505], [6.793, 7.973, 22.69], [5.673, 2.726, 22.978], [7.112, 9.723, 24.505], [5.454, 0.787, 19.896], [9.17, 2.748, 18.865], [5.674, 9.723, 22.979], [5.425, 2.665, 20.789], [5.767, 0.683, 17.924], [0.423, 2.725, 22.975], [2.182, 6.207, 16.848], [8.26, 4.475, 24.078], [1.537, 0.974, 22.688], [0.095, 2.469, 17.312], [0.425, 6.226, 22.978], [2.921, 3.072, 20.136], [7.944, 3.579, 14.584], [4.268, 7.98, 22.497], [4.3, 2.724, 24.447], [2.82, 4.705, 15.327], [0.345, 4.652, 12.126], [10.412, 1.036, 12.1], [9.176, 9.703, 16.747], [0.324, 4.663, 18.74], [9.035, 2.778, 16.148], [4.132, 5.222, 13.725], [0.041, 5.811, 16.462], [5.725, 8.846, 16.786], [7.325, 2.231, 17.625], [5.314, 5.01, 12.838], [7.995, 8.816, 17.0], [0.019, 9.002, 16.863], [0.518, 9.959, 20.86], [9.011, 10.278, 15.277], [6.329, 9.758, 14.745], [2.084, 9.905, 17.689], [1.156, 5.899, 14.39], [3.375, 10.473, 15.685], [1.119, 1.076, 16.157], [5.044, 3.785, 11.936], [4.958, 1.028, 14.294]]}, "structure_after_r2SCAN": {"cell_angstrom": [10.5, 10.5, 30.0], "elements": "O Si O Si O O O Si Si Si Si O O O O O O O Si O O O O O O O O Si Si O O O Si Si Si Si O O O O O Si O Si Si O O Si O O O Si Si Si O O Si O O O O O O O O O O Si Si O O Si O O O O Hf O Hf O Hf O O O O O O O Hf O O O O Hf O Hf Hf Hf Hf Hf O O O O O O O O Hf Hf O O O O O O O O Hf Hf O O Hf O Hf O O Hf O Hf O Hf O O Hf O Hf O Hf Hf O Hf O O Sm O O P O O O Sm Sm Sm P O O O O O Sm O O O O Sm", "tags": "1110001101110111100011001101110100101100111100011110000000010000010000011221121111111212211212212211222212111121112221121222222221121121221211221111111111111111111111", "positions_angstrom": [[6.558, 4.841, 13.573], [2.268, 0.954, 15.051], [6.172, 2.543, 9.831], [8.991, 2.382, 6.595], [5.299, 9.043, 7.494], [9.316, 6.219, 5.509], [1.048, 3.744, 16.269], [8.803, 1.266, 11.967], [4.609, 7.704, 8.077], [10.422, 5.583, 13.29], [5.105, 2.342, 11.041], [1.986, 0.204, 10.755], [9.418, 9.768, 7.857], [8.408, 2.611, 12.752], [6.946, 5.608, 9.909], [5.421, 1.154, 12.04], [4.284, 5.176, 9.789], [3.86, 3.095, 8.383], [1.38, 1.75, 6.954], [6.755, 5.609, 5.502], [3.22, 2.278, 15.059], [4.952, 7.611, 9.665], [10.026, 8.776, 5.508], [5.055, 3.831, 6.243], [5.411, 6.249, 11.873], [8.446, 1.315, 10.385], [8.08, 2.36, 7.949], [7.567, -0.092, 14.219], [0.669, 5.208, 10.589], [1.315, 6.705, 10.815], [10.437, 7.407, 7.707], [8.892, 0.083, 17.471], [5.292, 5.45, 6.175], [2.692, 6.386, 6.526], [2.78, 1.079, 9.671], [8.342, 5.941, 9.135], [8.06, -0.0, 12.692], [9.709, 5.421, 9.851], [0.071, 2.704, 6.868], [8.96, 0.892, 5.891], [1.783, 4.304, 9.836], [1.226, 0.102, 12.167], [9.239, 5.022, 14.288], [0.348, 7.845, 11.487], [9.948, 10.167, 6.359], [8.339, 5.241, 7.694], [8.464, 3.611, 5.676], [7.377, 1.638, 9.223], [9.922, 6.977, 12.525], [1.011, 9.008, 12.386], [2.103, 0.657, 13.426], [4.161, 2.634, 6.861], [5.199, 0.071, 8.009], [8.218, 5.172, 6.075], [0.951, 0.298, 6.356], [2.693, 2.35, 6.189], [10.4, 7.28, 6.076], [2.547, 5.174, 7.619], [3.906, 0.121, 8.988], [10.202, 8.616, 10.191], [8.208, 7.57, 8.976], [5.4, 6.366, 7.542], [3.919, 6.022, 5.492], [6.625, 0.3, 8.717], [1.715, 1.569, 8.518], [3.543, 2.201, 10.587], [4.995, 1.237, 6.883], [9.597, 8.398, 8.707], [3.162, 4.442, 8.947], [3.12, 7.67, 7.42], [1.366, 6.71, 5.675], [5.465, 6.174, 10.242], [4.212, 4.857, 18.005], [1.569, 9.402, 24.274], [1.57, 5.904, 24.278], [6.363, 3.659, 15.964], [4.549, 4.172, 19.976], [1.567, 2.401, 24.275], [2.889, 6.642, 18.433], [0.196, 5.871, 20.72], [10.032, 7.714, 20.135], [8.24, 5.296, 17.336], [0.638, 0.839, 18.663], [6.528, 3.946, 18.843], [3.175, 0.053, 19.316], [3.974, 4.154, 22.265], [5.003, 6.386, 15.894], [9.224, 4.16, 22.264], [2.72, 7.652, 23.85], [8.415, 8.928, 19.721], [7.218, 0.884, 19.633], [9.227, 7.652, 22.265], [2.785, 5.374, 20.051], [2.716, 0.652, 23.847], [6.495, 0.654, 22.461], [1.18, 4.178, 20.207], [0.134, 9.402, 22.745], [5.385, 5.904, 22.749], [6.063, 5.32, 17.134], [6.685, 7.549, 20.043], [9.22, 0.658, 22.262], [1.249, 4.154, 22.46], [9.26, 9.406, 24.213], [9.258, 2.406, 24.214], [7.044, 1.39, 14.771], [9.262, 5.904, 24.22], [3.612, 8.346, 17.864], [5.6, 9.226, 20.565], [9.087, 0.457, 19.74], [8.476, 4.496, 19.094], [6.499, 4.155, 22.459], [1.112, 7.659, 18.877], [8.358, 6.352, 19.908], [6.076, 7.132, 18.267], [3.97, 0.653, 22.264], [6.821, 5.903, 24.278], [4.011, 9.405, 24.222], [0.214, 2.356, 20.698], [1.81, 0.983, 20.311], [7.966, 0.654, 23.846], [5.514, 5.891, 20.624], [4.011, 5.901, 24.218], [7.97, 7.653, 23.849], [1.254, 7.653, 22.459], [2.716, 4.151, 23.849], [6.818, 2.406, 24.276], [6.501, 7.652, 22.46], [5.381, 2.405, 22.748], [6.82, 9.402, 24.275], [5.215, 0.45, 19.658], [8.941, 2.424, 18.665], [5.382, 9.402, 22.75], [5.156, 2.324, 20.563], [5.511, 0.311, 17.689], [0.131, 2.404, 22.746], [2.027, 6.23, 16.79], [7.968, 4.154, 23.848], [1.245, 0.653, 22.458], [0.008, 2.377, 17.171], [0.133, 5.905, 22.749], [2.664, 2.785, 19.901], [7.874, 3.48, 14.459], [3.976, 7.659, 22.268], [4.008, 2.403, 24.217], [2.985, 4.682, 15.448], [0.332, 4.583, 12.057], [10.384, 0.97, 12.099], [8.917, 9.329, 16.538], [0.048, 4.331, 18.546], [8.977, 2.708, 15.987], [3.991, 5.04, 13.505], [-0.109, 5.756, 16.36], [5.374, 8.582, 16.48], [7.111, 1.898, 17.348], [5.287, 4.977, 12.778], [7.7, 8.47, 16.699], [-0.276, 8.553, 16.678], [0.231, 9.656, 20.631], [8.882, 9.93, 15.072], [6.202, 9.571, 14.458], [1.803, 9.607, 17.494], [1.116, 5.824, 14.339], [3.231, 10.214, 15.565], [0.984, 0.928, 16.01], [5.223, 3.749, 11.845], [4.861, 0.928, 14.094]]}, "notes_on_the_results": {"known_limit": "Where our DFT code holds a lanthanide's 4f shell in the core, it uses pslibrary's PAW files with an added f projector. That projector was set by agreement with VASP, so a repeat in VASP isn't wholly independent. "}, "run_times": ["melt and quench of 2 cells with the learned potential PET-MAD, 64 runs (166 atoms): 2,978 to 6,451 s each on 4 vCPUs (AMD EPYC, Intel Xeon).", "r²SCAN relaxation in our DFT code, 128 runs (166 atoms): 169 to 1,270 s each on 16 vCPUs (AMD EPYC, Intel Xeon).", "HSE06 single point in our DFT code, 3 runs (166 atoms): 434 to 578 s each on 16 vCPUs (AMD EPYC)."]}